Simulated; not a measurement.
{"formula": "BiTeCl", "space_group": "P6_3mc", "property": "relaxed structure and formation energy", "method": {"name": "r²SCAN+rVV10", "program": "dft", "known_error": "On layered crystals in our tests, it missed measured formation enthalpies by 0.08 eV per atom and volumes by 1.9% on average. Its competing phases and elements may have used any of our builds. Put on one zero, their energies agreed within 0.13 meV per atom in nine of ten, but about one magnetic run in fifty ended in another state."}, "notes": ["A learned potential took the relaxation's first steps, and DFT finished it. No distortion of lower symmetry was looked for, except any that an order of spins or orbitals brings, so the crystal may be unstable against one.", "The values with spin–orbit coupling rest on a further run, with no atom moved. All the others leave it out. In our tests on four compounds of Pb, formation energies lay 0.12 eV per atom below measured enthalpies on average without the coupling, and 0.03 below with it.", "The hull is built from a list of measured and predicted phases of these elements, in the same method. Most of those were relaxed by a learned potential and then loosely by DFT, which in a few left the potential's cell as it was.", "Without spin–orbit coupling, which lowers free atoms of Tl, Pb, Bi and Po, the cohesive energy is too high.", "The formation energy is relative to rhombohedral Bi, trigonal Te and Cl₂ molecules.", "Without spin–orbit coupling, the gap in r²SCAN+rVV10 of a compound of Pb, Bi or Po can be far wider than the real one, as it is in PbTe and Bi₂Te₃.", "With spin–orbit coupling a gap in r²SCAN+rVV10 is usually too narrow, so it needn't be nearer the real one than the gap without."], "values": {"formation_energy_eV_per_atom": -0.718, "energy_above_hull_meV_per_atom": 0, "cohesive_energy_eV_per_atom": 2.84, "band_gap_eV": 1.51, "gap_is_direct": false, "least_direct_gap_eV": 1.53, "density_g_per_cm3": 6.23, "volume_Å3_per_atom": 33.03, "magnetic_order": "none", "formation_energy_with_spin_orbit_eV_per_atom": -0.641, "band_gap_with_spin_orbit_eV": 0.6, "least_direct_gap_with_spin_orbit_eV": 0.64, "dimensions_of_bonding": 2, "is_polar": true, "nearest_neighbours_Å": {"Bi–Cl": 2.97, "Bi–Te": 3.01}, "neighbours": {"Bi": "3 Cl at 2.97 Å and 3 Te at 3.01 Å", "Te": "3 Bi at 3.01 Å", "Cl": "3 Bi at 2.97 Å"}, "lowest_mixture_of_other_formulas": [{"formula": "Bi2Te3", "space_group": "R-3m", "share_of_atoms": 0.556, "formation_energy_eV_per_atom": -0.268, "structure_is_from": "the Materials Project"}, {"formula": "BiCl3", "space_group": "Cmc2_1", "share_of_atoms": 0.444, "formation_energy_eV_per_atom": -1.23, "structure_is_from": "our own calculations"}], "energy_above_that_mixture_meV_per_atom": -22}, "measured": ["Measured: band gap 0.7 eV (polar hexagonal layered, optical spectroscopy).", "Measured: band gap 0.77 eV (an absorption edge that doping may raise slightly, at 5 K, by infrared transmission, on thin flakes).", "Measured: formation enthalpy -165.2 kJ/mol (298 K, from decomposition vapour pressure data).", "Measured: formation enthalpy -165.2 kJ/mol, or -0.5709 eV/atom (298 K, from decomposition vapour pressure data).", "Measured: formation enthalpy -165 kJ/mol (give or take 0.023, at 298 K, from vapour pressures)."], "structure": {"cell": {"a": 4.257, "c": 12.628}, "sites": [["Bi", "2b", "1/3", "2/3", 0], ["Te", "2b", "1/3", "2/3", 0.3619], ["Cl", "2a", 0, 0, 0.1324]], "relaxed_in": "r²SCAN+rVV10", "before_relaxation": {"source": "a calculated one from the Materials Project", "space_group": "P6_3mc", "cell": {"a": 4.284, "c": 13.09}, "sites": [["Bi", "2b", "1/3", "2/3", 0], ["Te", "2b", "1/3", "2/3", 0.3668], ["Cl", "2a", 0, 0, 0.126]]}}, "notes_on_the_results": {"notes": ["Through its 3 Te and 3 Cl, Bi shares edges with 6 Bi.", "The strongest bonds, judged by their lengths, form layers, and the shortest contact between those is Te–Cl at 3.80 Å.", "Another structure of this formula, one built by analogy with a form of BiTeBr, in space group P3m1, is level with the crystal, and has nearly the same volume.", "The relaxed crystal is itself among the listed phases, one from the Materials Project, and the Materials Project or the COD lists a sample in its space group.", "No moments survive from a start with parallel spins.", "The band gap is indirect, from a point near k = (0.03, 0.02, 0) to Γ. At their nearest, the two edges' k-points lie 0.09 Å⁻¹ apart. The least direct gap lies at Γ. Here k is in the reciprocal axes of the conventional cell."]}, "run_times": {"relaxation_and_ground_state": ["r²SCAN+rVV10 single point, 2 runs (6 atoms): 15 s (50 k-points) and 24 s (54 k-points, spin-polarised) on 4 vCPUs (Intel Xeon).", "r²SCAN+rVV10 relaxation, 2 runs (6 atoms): 14 s (54 k-points, 7 steps) and 48 s (243 k-points, 5 steps) on 4 vCPUs (Intel Xeon).", "r²SCAN+rVV10 single point with band energies, 4 runs (6 atoms, 54 k-points): from 6 s to 15 s (both of those: bands at 14 k-points) on 4 vCPUs (Intel Xeon), summing to 45 s.", "r²SCAN+rVV10+SOC single point with band energies (6 atoms, 50 k-points, bands at 10 k-points): 25 s on 4 vCPUs (Intel Xeon).", "r²SCAN+rVV10+SOC single point with band energies (6 atoms, 50 k-points, with a search for the band edges over many further k-points): 6 s on 16 vCPUs (Intel Xeon).", "Together these used 13 vCPU-minutes."]}}